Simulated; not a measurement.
{"formula": "Ca2RuGe2", "space_group": "C2/m", "property": "optical response and colour of a metal", "method": {"name": "r²SCAN", "program": "dft", "known_error": "In our tests on 21 metals, its reflectance near 633 nm missed the measured one by 4 percentage points in the median, but by 19 to 28 in copper, TiN and AuAl₂, and in an earlier test by 38 in VN."}, "notes": ["The spectrum is that of independent particles, without local fields or spin–orbit coupling. The free electrons' damping isn't calculated, but taken as 0.1 eV. The transitions between bands are smeared by 0.1 eV, and their lifetimes, which would smooth peaks and dips, are left out.", "A reflectance is a flat surface's at normal incidence, and the colour is that of its mirror reflection in daylight. They and ε are means over polarisations. The film is free-standing and has that mean ε, and the sunlight is AM1.5G. The sphere is far smaller than the wavelength, and a value for a range is a mean over photon energy. The dip is the lowest clear local minimum from 390 to 750 nm, and its place is only rough.", "The lowest plasmon is taken as the first energy at which ε₁ rises through zero with an ε₂ under 2, or under 5 if that zero is sharp. The strongest peak of energy loss can lie far higher. Over 8 eV ε₁ often grazes zero, so the plasmon can be many eV wide, and another zero could have counted. Its energy hasn't been tested against measurement."], "structure": {"cell": {"a": 10.951, "b": 4.363, "c": 10.472, "beta": 120.05}, "sites": [["Ca", "4i", 0.0076, 0, 0.1743], ["Ca", "4i", 0.1841, 0, 0.6043], ["Ru", "4i", 0.2754, 0, 0.1227], ["Ge", "4i", 0.3405, 0, 0.9309], ["Ge", "4i", 0.4979, 0, 0.3734]], "relaxed_in": "r²SCAN", "starting_structure": "a calculated one from the Open Quantum Materials Database"}, "values": {"unscreened_plasma_energy_of_free_electrons_eV": 2.63, "least_unscreened_plasma_energy_over_polarisations_eV": 1.97, "polarisation_of_plasmon_and_onset": "in the direction in which the crystal conducts best", "lowest_plasmon_eV": 15.01, "interband_onset_eV": null, "reflectance_percent": {"450 nm": 44, "550 nm": 42, "633 nm": 44, "650 nm": 44}, "permittivity_at_633_nm": {"ε1": 2.8, "ε2": 13}, "dip_in_reflectance": {"wavelength_nm": 540, "reflectance_percent": 42}, "interband_ε2": {"0.5 eV": 29, "0.75 eV": 22, "1 eV": 17, "1.25 eV": 13, "1.5 eV": 16, "2 eV": 13, "3 eV": 10, "5 eV": 6.2}, "colour_CIELAB": {"L*": 71, "a*": 2, "b*": -2, "C*": 3}, "sunlight_absorbed_by_an_opaque_piece_percent": 53, "daylight_through_a_10_nm_film_percent": 34, "width_of_hyperbolic_range_eV": 0.0, "absorption_of_a_small_sphere_in_water_um2_per_um3": {"400 to 700 nm": 17, "700 to 1350 nm": 7.1}, "mean_interband_ε2_from_800_to_2500_nm": 19}, "ground_state": {"method": "r²SCAN", "program": "dft", "energy_above_hull_meV_per_atom": 36, "magnetic_order": "none"}, "notes_on_the_results": {"notes": ["The free electrons' plasma energy is 2.63 eV (3.3 along b, 2.5 at 58° from c and 2.0 at 28° from a). The plasmon is given for light polarised in the direction in which the crystal conducts best. That polarisation's ε₁ first rises through zero at 1.14 eV, but with an ε₂ of 11 that is too damped to count as a plasmon. The lowest zero that is sharp, or has little loss, is the plasmon at 15.01 eV.", "For light polarised in the direction in which the crystal conducts best, the ε₂ of the transitions between bands is already over 1 at 0.3 eV, the lowest energy that is looked at, so no onset is given. A clear window, in which it stays under 1 just above the plasmon, is looked for only where the plasmon lies under 5 eV.", "At 633 nm, by axis, ε is −0.71 + 18i at 43° from c, 2.0 + 12i along b and 6.9 + 9.8i at 13° from a. Depending on the polarisation, the reflectance runs from 35 to 53%, a contrast of 17 points by the unrounded values.", "The absorption of a small sphere of it in water has no strong, clear peak between 0.5 and 5 eV, but rises to 68 μm² per μm³ by 5 eV. The sphere's plasmon needs ε₁ near −3.5 and a small ε₂.", "From 4.00 eV to 6.74 eV, ε₁ is negative for one polarisation and positive for another, and that is the widest of several such stretches. But to count as hyperbolic it has to be larger in size than ε₂ in both, and no such range is 0.05 eV wide. Within that stretch it comes nearest at 4.84 eV, where ε is −1.5 + 7.1i perpendicular to the bc plane and 1.1 + 6.2i along b."]}, "run_times": {"this_property": ["r²SCAN single point with independent-particle optics (10 atoms, 300 k-points, 158 bands, k·p interpolation between the k-points): 57 s on 16 vCPUs (AMD EPYC)."]}}